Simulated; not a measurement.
{"subject": "A step of wet etching: the Si–O bond of Si(CH₂OH)(OH)₂–OSiH₃, attacked in water by water, with 3 further water molecules", "context": "The cluster is a free molecule that stands for one site of a low-k film or a silane's monolayer, with no lattice to hold it. The etchant is met in rinses and every aqueous bath. Clusters and etchants are crossed systematically, so this needn't be a workable etch, and one step's rate isn't a film's etch rate.", "cluster_smiles": "OC[Si:1](O)(O)[O:2][SiH3]", "etchant_smiles": "[OH2:3]", "numbered_atoms": "1 is the centre, 2 leaves it, and 3 or an atom like it attacks. Protons on N, O, S and halogens are free to move, so the names are of the starting forms.", "total_charge": 0, "method": {"search": "A learned potential (OrbMol-v2), with a correction for the solvent that we fitted to DFT, searched at random for the complexes, intermediates and saddles, with protons passing directly or by way of the other molecules. It kept only paths on which the named etchant breaks the named bond, though a water may bind the centre too, and which leave the cluster's other bonds whole. So an attack by another of the molecules, on another bond or on a capping group may be faster. Most of that search ran on a quicker network that we taught to copy the potential, which then refined the lowest. All structures are closed shells, so no path by way of radicals, or of the solid's own electrons and holes, was searched.", "structures_and_vibrations": "B3LYP-D4 in PySCF, in a C-PCM continuum of water with SMD's radii (but at least 2 Å for metals), then converged the lowest candidates, followed each saddle downhill to both its ends by relaxations in short steps, and gave the vibrations, by differences of its forces. Its basis is def2-SVP on H to F, and def2-TZVP on heavier atoms without the main groups' f functions, with diffuse functions on N, chalcogens and halogens. Every structure, vibration and energy here is from DFT or beyond. ", "energies": "Final energies are single points by PySCF, in the def2-TZVPD basis with density fitting, in SMD's continuum of water at 25 °C, with SMD18's radii for Br and I and at least 2 Å for each metal. Elements past Kr have def2's scalar-relativistic core potentials, and there is no other relativity, no spin–orbit coupling and no counterpoise correction. The second continuum is C-PCM, with 1.2 times the van der Waals radii (1.32 Å for H, and at least 2.4 Å for metals) and no surface tensions. The values in a vacuum are on the same structures. There most ions with two or more negative charges don't bind their last electrons, which only the basis holds in. CCSD(T) is a composite estimate of its basis limit in a vacuum, with ωB97M-V's solvation energy added: Hartree–Fock in quadruple zeta, MP2's correlation extrapolated from triple and quadruple zeta (both by PySCF), and Psi4's DLPNO-CCSD(T) less its local MP2 in triple zeta, with its normal cut-offs, but for a tight one on pairs and looser ones on triples. The bases are jun-cc-pV(n+d)Z for H, B to F and Al to Cl, cc-pwCVnZ for the d block, and aug-cc-pwCVnZ less its highest diffuse shell for the heavier p block, with core potentials from Cu on. The d block's outer cores and the heavier p block's d shells are correlated, and other cores are frozen. On 14 small reactions of ours, the local approximation was 0.014 eV (0.6% of their mean size) from canonical CCSD(T) on average, and at most 0.04 eV (3%), and bound every complex a little too weakly.", "charges_and_bond_orders": "Charges, Wiberg's bond orders (both in intrinsic atomic orbitals) and frontier levels are ωB97M-V's in SMD. Atoms are numbered by their lines in that point's own structure, and angles are in degrees.", "free_energies": "A free energy adds to each method's energy the zero-point and thermal terms of a rigid rotor and harmonic oscillator, with Grimme's free-rotor entropy for soft modes, at 1 mol/L. Each state is the lowest arrangement that was found for it, with no symmetry number or entropy of conformers, so values are for one bond. Changes of conformer and of hydrogen bonds, the moves of protons away from an intermediate's centre or within the reactants' and products' complexes, and a metal's uptake of water are all taken to be fast.", "barriers_and_rates": "The barrier is the largest rise in free energy along the path, from the separate reactants, their complex, or any intermediate that is reached before that rise's top. B3LYP-D4, with estimated thermal terms, judges which minima off the path are so reached. But where such a minimum seemed deep enough to raise the barrier, and its way in lay within about 30 kJ/mol of that top, ωB97M-V at 25 °C settles it for all methods. Every method's barrier is along the path that is lowest by ωB97M-V, which needn't be its own lowest. Rates are Eyring's, with no tunnelling or recrossing. The continuum is that of pure water at 25 °C at every temperature, which is a rough stand-in for a hot or concentrated bath, and its own entropy is counted in the energy. Bringing molecules together costs a gas's entropy here, so a barrier from the separate reactants probably grows too fast with temperature, by roughly 15 kJ/mol in 100 K, and these rates give no reliable activation energy."}, "known_errors": "These calculations missed their check against measurements, in every method. On 31 measured rates of molecules in water, ωB97M-V's barriers are 13 kJ/mol (17%) off on average, which is over a hundredfold in rate. It orders 49 of 53 clearly different pairs of molecules' rates rightly, but its differences are about as far off as the measured ones are large. Against 19 etch rates of Si, Ge and their compounds, each taken as one site's barrier, it's 27 kJ/mol (30%) off, and orders only 16 of 21 clear pairs rightly, so it doesn't predict selectivities. Its 22 activation energies are 30 kJ/mol (51%) too low on average. No molecule tested an oxidation, fluoride's attack on Si, or any bond of Si or Ge but Si–O, and nothing tested HfO₂, ZrO₂, a low-k film or any III–V compound but AlN. For Si–O bonds, ωB97M-V's barriers are 13 kJ/mol (19%) too high on average for four methylsiloxanes with H₃O⁺ and OH⁻, but 30 (30%) too low against six etch rates of silica. In our own tests, three new searches in place of the one, with an earlier and less thorough way of following them up, moved 102 barriers by 4 kJ/mol (6%) on average, 13 of them by over 10, and by at most 26. Converging and vibrating the structures again in a triple-zeta basis on every atom moved 21 smaller cases' barriers by 1.2 kJ/mol (1.4%) on average, and by at most 4. The forces leave out the grid's response. Adding it, on a finer grid, moved 34 structures' free energies by 0.3 kJ/mol on average (0.4% of a typical barrier), and by at most 3.", "separate_reactants": {"about": "The zero of every level is the cluster alone at 1 mol/L, and the etchant together with its waters at 13.8 mol/L, which is pure water's 55.3 shared among such clusters, each in the continuum.", "cluster": {"centre": "Si3", "centre's_charge": 1.86, "centre's_neighbours": [{"atoms": "Si3–O6", "group": "O(Si), which leaves", "length_ang": 1.628, "bond_order": 0.73, "charge": -1.02, "hydrogen_bonds_accepted": 0}, {"atoms": "Si3–C2", "group": "CH₂(O)", "length_ang": 1.866, "bond_order": 0.75, "charge": -0.48, "angle_from_the_leaving_atom": 111}, {"atoms": "Si3–O4", "group": "OH", "length_ang": 1.646, "bond_order": 0.75, "charge": -0.91, "hydrogen_bonds_accepted": 0, "angle_from_the_leaving_atom": 104}, {"atoms": "Si3–O5", "group": "OH", "length_ang": 1.64, "bond_order": 0.77, "charge": -0.91, "hydrogen_bonds_accepted": 0, "angle_from_the_leaving_atom": 111}], "highest_filled_eV": -10.591, "lowest_empty_eV": 0.742}, "etchant_with_its_waters": {"molecules": "4 H₂O", "highest_filled_eV": -11.552}}, "mechanism": "associative: the centre takes a new group, and the bond breaks afterwards", "lowest_path_found": [{"point": "the reactants' complex", "molecules": "Si₂CH₈O₄ + 4 H₂O", "free_energy_at_25_C_kJ_per_mol": {"ωB97M-V": 9.7, "PBE0-D3(BJ)": 3.2, "r²SCAN-D4": 1.3, "LC-ωPBE-D3(BJ)": 12.0, "ωB97M-V in C-PCM": 7.2}, "energy_without_thermal_terms_by_ωB97M-V_kJ_per_mol": -44.9, "centre": "Si3", "centre's_charge": 1.82, "centre's_neighbours": [{"atoms": "Si3–O6", "group": "O(Si), which leaves", "length_ang": 1.632, "bond_order": 0.72, "charge": -1.02, "hydrogen_bonds_accepted": 0}, {"atoms": "Si3–C2", "group": "CH₂(O)", "length_ang": 1.878, "bond_order": 0.75, "charge": -0.49, "angle_from_the_leaving_atom": 106}, {"atoms": "Si3–O4", "group": "OH", "length_ang": 1.641, "bond_order": 0.76, "charge": -0.94, "hydrogen_bonds_accepted": 0, "angle_from_the_leaving_atom": 108}, {"atoms": "Si3–O5", "group": "OH", "length_ang": 1.639, "bond_order": 0.77, "charge": -0.94, "hydrogen_bonds_accepted": 0, "angle_from_the_leaving_atom": 107}], "imaginary_modes_counted_as_real_per_cm": ["23i"]}, {"point": "saddle 1", "what": "Between the two ends of its descents, Si3–O8 forms, H22 moves from O8 to O9 and H23 moves from O9 to O10.", "unstable_mode_per_cm": "660i", "that_mode_mostly_changes": ["O10–H23", "O9–H23"], "free_energy_at_25_C_kJ_per_mol": {"ωB97M-V": 79.1, "PBE0-D3(BJ)": 69.7, "r²SCAN-D4": 58.9, "LC-ωPBE-D3(BJ)": 76.3, "ωB97M-V in C-PCM": 83.4}, "energy_without_thermal_terms_by_ωB97M-V_kJ_per_mol": 16.2, "note": "By ωB97M-V, with the thermal terms, it lies under a neighbouring minimum, and so is no barrier from that side.", "centre": "Si3", "centre's_charge": 1.75, "centre's_neighbours": [{"atoms": "Si3–O6", "group": "O(Si), which leaves", "length_ang": 1.787, "bond_order": 0.52, "charge": -1.03, "hydrogen_bonds_accepted": 1}, {"atoms": "Si3–C2", "group": "CH₂(O)", "length_ang": 1.906, "bond_order": 0.72, "charge": -0.47, "angle_from_the_leaving_atom": 91}, {"atoms": "Si3–O4", "group": "OH", "length_ang": 1.71, "bond_order": 0.65, "charge": -0.88, "hydrogen_bonds_accepted": 1, "angle_from_the_leaving_atom": 91}, {"atoms": "Si3–O5", "group": "OH", "length_ang": 1.688, "bond_order": 0.71, "charge": -0.9, "hydrogen_bonds_accepted": 0, "angle_from_the_leaving_atom": 89}, {"atoms": "Si3–O8", "group": "OH", "length_ang": 1.82, "bond_order": 0.51, "charge": -0.86, "hydrogen_bonds_accepted": 1, "angle_from_the_leaving_atom": 179}], "other_changing_bonds": [{"atoms": "O8–H22", "length_ang": 1.472, "bond_order": 0.23}, {"atoms": "O9–H22", "length_ang": 1.052, "bond_order": 0.61}, {"atoms": "O9–H23", "length_ang": 1.184, "bond_order": 0.45}, {"atoms": "O10–H23", "length_ang": 1.241, "bond_order": 0.39}]}, {"point": "intermediate 1", "what": "an adduct", "molecules": "Si₂CH₉O₅⁻ + H₃O⁺ + 2 H₂O", "free_energy_at_25_C_kJ_per_mol": {"ωB97M-V": 81.2, "PBE0-D3(BJ)": 73.6, "r²SCAN-D4": 64.7, "LC-ωPBE-D3(BJ)": 80.0, "ωB97M-V in C-PCM": 85.5}, "energy_without_thermal_terms_by_ωB97M-V_kJ_per_mol": 10.1, "centre": "Si3", "centre's_charge": 1.75, "centre's_neighbours": [{"atoms": "Si3–O6", "group": "O(Si), which leaves", "length_ang": 1.796, "bond_order": 0.51, "charge": -1.03, "hydrogen_bonds_accepted": 1}, {"atoms": "Si3–C2", "group": "CH₂(O)", "length_ang": 1.906, "bond_order": 0.72, "charge": -0.47, "angle_from_the_leaving_atom": 90}, {"atoms": "Si3–O4", "group": "OH", "length_ang": 1.723, "bond_order": 0.62, "charge": -0.86, "hydrogen_bonds_accepted": 1, "angle_from_the_leaving_atom": 90}, {"atoms": "Si3–O5", "group": "OH", "length_ang": 1.69, "bond_order": 0.71, "charge": -0.9, "hydrogen_bonds_accepted": 0, "angle_from_the_leaving_atom": 89}, {"atoms": "Si3–O8", "group": "OH", "length_ang": 1.79, "bond_order": 0.54, "charge": -0.9, "hydrogen_bonds_accepted": 1, "angle_from_the_leaving_atom": 179}]}, {"point": "saddle 2", "what": "Between the two ends of its descents, Si3–O6 breaks and H27 moves from O11 to O6.", "unstable_mode_per_cm": "634i", "that_mode_mostly_changes": ["O6–H27", "O11–H27"], "free_energy_at_25_C_kJ_per_mol": {"ωB97M-V": 78.5, "PBE0-D3(BJ)": 73.1, "r²SCAN-D4": 64.5, "LC-ωPBE-D3(BJ)": 77.8, "ωB97M-V in C-PCM": 82.7}, "energy_without_thermal_terms_by_ωB97M-V_kJ_per_mol": 19.3, "note": "By ωB97M-V, with the thermal terms, it lies under a neighbouring minimum, and so is no barrier from that side.", "centre": "Si3", "centre's_charge": 1.76, "centre's_neighbours": [{"atoms": "Si3–O6", "group": "OH(Si), which leaves", "length_ang": 1.971, "bond_order": 0.35, "charge": -0.91, "hydrogen_bonds_accepted": 1}, {"atoms": "Si3–C2", "group": "CH₂(O)", "length_ang": 1.898, "bond_order": 0.74, "charge": -0.47, "angle_from_the_leaving_atom": 89}, {"atoms": "Si3–O4", "group": "OH", "length_ang": 1.69, "bond_order": 0.68, "charge": -0.87, "hydrogen_bonds_accepted": 1, "angle_from_the_leaving_atom": 85}, {"atoms": "Si3–O5", "group": "OH", "length_ang": 1.678, "bond_order": 0.7, "charge": -0.9, "hydrogen_bonds_accepted": 0, "angle_from_the_leaving_atom": 83}, {"atoms": "Si3–O9", "group": "OH", "length_ang": 1.737, "bond_order": 0.61, "charge": -0.95, "hydrogen_bonds_accepted": 0, "angle_from_the_leaving_atom": 175}], "other_changing_bonds": [{"atoms": "O6–H27", "length_ang": 1.206, "bond_order": 0.42}, {"atoms": "O11–H27", "length_ang": 1.215, "bond_order": 0.42}]}, {"point": "the products' complex", "molecules": "SiCH₆O₄ + SiH₄O + 3 H₂O", "free_energy_at_25_C_kJ_per_mol": {"ωB97M-V": 25.5, "PBE0-D3(BJ)": 17.4, "r²SCAN-D4": 15.1, "LC-ωPBE-D3(BJ)": 26.9, "ωB97M-V in C-PCM": 27.2}, "energy_without_thermal_terms_by_ωB97M-V_kJ_per_mol": -29.9, "centre": "Si3", "centre's_charge": 1.83, "centre's_neighbours": [{"atoms": "Si3–O6", "group": "OH(Si), which leaves", "length_ang": 3.832, "bond_order": 0, "charge": -0.88, "hydrogen_bonds_accepted": 2}, {"atoms": "Si3–C2", "group": "CH₂(O)", "length_ang": 1.878, "bond_order": 0.75, "charge": -0.49}, {"atoms": "Si3–O4", "group": "OH", "length_ang": 1.642, "bond_order": 0.76, "charge": -0.93, "hydrogen_bonds_accepted": 0}, {"atoms": "Si3–O5", "group": "OH", "length_ang": 1.642, "bond_order": 0.76, "charge": -0.94, "hydrogen_bonds_accepted": 0}, {"atoms": "Si3–O8", "group": "OH", "length_ang": 1.643, "bond_order": 0.76, "charge": -0.91, "hydrogen_bonds_accepted": 0}]}], "barrier": {"at_25_C_kJ_per_mol": {"ωB97M-V": 81.2, "PBE0-D3(BJ)": 73.6, "r²SCAN-D4": 64.7, "LC-ωPBE-D3(BJ)": 80.0, "ωB97M-V in C-PCM": 85.5}, "range_over_the_methods_kJ_per_mol": 20.8, "that_range_as_percent_of_ωB97M-V's_barrier": 26, "by_ωB97M-V_it_runs": "from the separate reactants to intermediate 1", "its_parts_by_ωB97M-V_kJ_per_mol": {"energy_in_a_vacuum": -1.9, "the_continuum": 12.0, "zero_point_energy": 16.8, "thermal_enthalpy": -8.1, "minus_T_times_entropy": 62.3}, "the_same_rise_by_the_structures'_B3LYP-D4_kJ_per_mol": 85.2}, "rates": [{"celsius": 25, "barrier_by_ωB97M-V_kJ_per_mol": 81.2, "log10_of_the_rate_per_second_in_pure_water": {"ωB97M-V": -1.4, "PBE0-D3(BJ)": -0.1, "r²SCAN-D4": 1.5, "LC-ωPBE-D3(BJ)": -1.2, "ωB97M-V in C-PCM": -2.2}}, {"celsius": 80, "barrier_by_ωB97M-V_kJ_per_mol": 92.6, "log10_of_the_rate_per_second_in_pure_water": {"ωB97M-V": -0.8, "PBE0-D3(BJ)": 0.3, "r²SCAN-D4": 1.6, "LC-ωPBE-D3(BJ)": -0.7, "ωB97M-V in C-PCM": -1.5}}, {"celsius": 160, "barrier_by_ωB97M-V_kJ_per_mol": 109.4, "log10_of_the_rate_per_second_in_pure_water": {"ωB97M-V": -0.2, "PBE0-D3(BJ)": 0.7, "r²SCAN-D4": 1.8, "LC-ωPBE-D3(BJ)": -0.1, "ωB97M-V in C-PCM": -0.8}}], "net_reaction": {"about": "That bond's reaction with the neutral reagent, between separate molecules in the continuum with no explicit water, each at 1 mol/L but for water, which is pure. Against eight measured equilibria, ωB97M-V's net reactions are 28 kJ/mol (109%) too favourable for the four in which HF replaces a borate's OH, and 6 (47%) off on average for the rest.", "smiles": "O + OC[Si](O)(O)O[SiH3] >> OC[Si](O)(O)O + O[SiH3]", "free_energy_at_25_C_kJ_per_mol": {"ωB97M-V": 6.1, "PBE0-D3(BJ)": 6.2, "r²SCAN-D4": 5.3, "LC-ωPBE-D3(BJ)": 8.1, "CCSD(T)": 8.3, "ωB97M-V in C-PCM": 6.9}, "energy_without_thermal_terms_by_ωB97M-V_kJ_per_mol": 20.7}, "other_saddles_or_held_points": {"about": "These are the structures' own B3LYP-D4 energies, with no thermal terms, above the reactants' complex. None is on the paths above.", "list": [{"between": ["the reactants' complex", "an adduct"], "is_a_saddle": true, "energy_kJ_per_mol": 52.8, "changing_bonds_ang": ["Si–O 2.28"]}, {"between": ["intermediate 1", "an adduct"], "is_a_saddle": true, "energy_kJ_per_mol": 81.4, "changing_bonds_ang": ["O–H 1.47", "O–H 1.05", "O–H 1.19", "O–H 1.24"]}, {"between": ["the products' complex", "an adduct"], "is_a_saddle": true, "energy_kJ_per_mol": 106.3, "changing_bonds_ang": ["Si–O 1.83", "O–H 1.56", "O–H 1.20", "O–H 1.02", "O–H 1.22", "O–H 1.02", "O–H 1.55"]}]}, "starts_in_the_search": 10472, "series": ["Si(OH)₂R–OSiH₃, in which what changes is the group R on the centre", "Si(CH₂OH)(OH)₂–OSiH₃ with each etchant"], "structures_ang": {"the separate cluster": ["O 1.748 0.799 -0.724", "C 0.901 -0.192 -1.325", "Si -0.795 -0.080 -0.555", "O -1.547 1.357 -0.837", "O -1.642 -1.340 -1.175", "O -0.704 -0.168 1.068", "Si 0.204 -0.033 2.435", "H 2.637 0.722 -1.101", "H 0.828 -0.044 -2.419", "H 1.306 -1.209 -1.166", "H -1.741 1.604 -1.755", "H -2.590 -1.424 -0.987", "H -0.616 -0.513 3.571", "H 1.427 -0.863 2.316", "H 0.584 1.383 2.655"], "the reactants' complex": ["O 0.738 -2.013 0.148", "C 0.767 -1.211 1.343", "Si 0.037 0.509 1.160", "O 0.891 1.435 0.108", "O -1.551 0.463 0.753", "O 0.144 1.206 2.631", "Si 0.140 2.588 3.525", "O 2.170 -1.044 -1.954", "O -2.073 -0.216 -1.833", "O -1.546 -2.736 -1.099", "O 0.304 0.909 -2.503", "H 1.312 -1.619 -0.556", "H 1.801 -1.141 1.730", "H 0.190 -1.758 2.107", "H 0.713 1.340 -0.859", "H -1.807 0.270 -0.184", "H 0.154 2.206 4.955", "H 1.344 3.396 3.212", "H -1.076 3.386 3.233", "H 1.575 -0.321 -2.260", "H -0.611 0.543 -2.419", "H -1.966 -1.196 -1.690", "H -1.274 -3.370 -1.779", "H -0.712 -2.503 -0.611", "H -2.944 -0.085 -2.237", "H 2.996 -0.602 -1.706", "H 0.281 1.566 -3.215"], "saddle 1": ["O -1.656 0.908 1.017", "C -1.297 0.617 -0.353", "Si 0.581 0.611 -0.671", "O 1.512 -0.649 0.014", "O 1.370 1.772 -1.609", "O 0.851 1.624 0.776", "Si 1.680 2.992 1.085", "O 0.269 -0.432 -2.130", "O -0.842 -2.660 -1.749", "O -0.058 -2.770 0.533", "O -1.870 -1.584 2.074", "H -0.867 1.357 1.386", "H -1.768 1.362 -1.022", "H -1.745 -0.354 -0.608", "H 1.919 -0.370 0.848", "H 1.377 1.597 -2.560", "H 1.575 3.278 2.542", "H 1.138 4.171 0.356", "H 3.125 2.868 0.751", "H 1.053 -0.623 -2.668", "H -1.807 -2.563 -1.806", "H -0.422 -1.722 -1.975", "H -0.535 -2.791 -0.613", "H 0.621 -2.043 0.430", "H -0.749 -2.381 1.150", "H -1.647 -1.581 3.017", "H -1.810 -0.635 1.785"], "intermediate 1": ["O -1.631 0.918 1.010", "C -1.254 0.659 -0.363", "Si 0.631 0.618 -0.645", "O 1.502 -0.673 0.093", "O 1.493 1.775 -1.524", "O 0.882 1.610 0.831", "Si 1.712 2.970 1.170", "O 0.354 -0.396 -2.094", "O -0.892 -2.713 -1.821", "O -0.035 -2.688 0.576", "O -1.727 -1.533 2.109", "H -0.847 1.361 1.397", "H -1.700 1.431 -1.018", "H -1.712 -0.298 -0.653", "H 1.893 -0.396 0.936", "H 1.538 1.605 -2.475", "H 1.553 3.259 2.622", "H 1.210 4.155 0.423", "H 3.168 2.835 0.893", "H 1.151 -0.608 -2.603", "H -1.849 -2.585 -1.914", "H -0.477 -1.814 -2.003", "H -0.469 -2.810 -0.354", "H 0.644 -1.934 0.420", "H -0.752 -2.280 1.198", "H -2.632 -1.871 2.029", "H -1.756 -0.598 1.759"], "saddle 2": ["O -0.127 1.767 -1.438", "C -1.297 1.034 -1.024", "Si -1.327 0.303 0.728", "O -1.098 -1.350 1.000", "O -1.194 1.364 2.020", "O 0.642 0.395 0.748", "Si 1.536 0.852 2.080", "O 1.185 0.158 -3.170", "O -3.051 0.096 0.777", "O 0.415 -3.142 -0.370", "O 1.839 -0.975 -0.850", "H 0.528 1.674 -0.725", "H -1.471 0.206 -1.737", "H -2.166 1.706 -1.120", "H -1.948 -1.803 1.108", "H -2.025 1.528 2.488", "H 1.102 0.150 3.309", "H 2.934 0.447 1.778", "H 1.508 2.317 2.281", "H 0.699 0.865 -2.672", "H 1.914 0.613 -3.618", "H -3.570 0.886 0.575", "H -0.155 -2.553 0.187", "H 0.836 -3.757 0.250", "H 1.405 -1.875 -0.780", "H 1.656 -0.621 -1.769", "H 1.231 -0.285 -0.056"], "the products' complex": ["O 2.255 -0.468 -0.246", "C 2.442 0.956 -0.135", "Si 0.849 1.951 -0.153", "O -0.130 1.574 1.110", "O 0.038 1.801 -1.573", "O -1.503 -0.831 1.036", "Si -2.865 -1.128 1.940", "O 1.338 3.510 0.014", "O -1.403 -0.505 -1.687", "O 1.086 -1.346 -2.538", "O 0.809 -1.933 1.472", "H 1.873 -0.709 -1.127", "H 3.123 1.312 -0.929", "H 2.962 1.135 0.820", "H -0.682 0.759 1.072", "H -0.553 1.017 -1.691", "H -3.251 -2.558 1.852", "H -3.934 -0.277 1.371", "H -2.635 -0.774 3.363", "H 0.673 4.216 0.023", "H 0.151 -1.112 -2.337", "H -0.640 -1.320 1.248", "H -1.545 -0.693 -0.728", "H 1.307 -0.835 -3.332", "H -2.265 -0.604 -2.119", "H 1.115 -1.779 2.379", "H 1.386 -1.360 0.895"]}, "run_times": ["search by a learned potential (OrbMol-v2) plus a model of solvation (27 atoms): 625 s on 32 vCPUs (AMD EPYC).", "convergence of saddles, with the descents to their ends, by B3LYP-D4 in C-PCM water, in PySCF, 5 runs (27 atoms): 375 to 818 s each on 8 vCPUs (AMD EPYC, Intel Xeon).", "relaxation of the lowest candidates by B3LYP-D4 in C-PCM water, in PySCF, 3 runs (27 atoms): 267 to 507 s each on 8 vCPUs (AMD EPYC).", "vibrations by B3LYP-D4 in C-PCM water, in PySCF, 6 runs (15 to 27 atoms): 255 to 1,116 s each on 16 vCPUs (AMD EPYC, Intel Xeon).", "def2-TZVPD single points in PySCF, in four functionals in SMD water, and in ωB97M-V also in C-PCM and a vacuum, 11 runs (3 to 27 atoms): 18 to 1,054 s each on 4 vCPUs (AMD EPYC, Intel Xeon).", "search by a learned potential (OrbMol-v2) plus a model of solvation, 3 runs (12 to 15 atoms): 67 to 287 s each on 16 vCPUs (AMD EPYC, Intel Xeon).", "relaxation of the lowest candidates by B3LYP-D4 in C-PCM water, in PySCF, 5 runs (3 to 15 atoms): 17 to 210 s each on 4 vCPUs (AMD EPYC, Intel Xeon).", "vibrations by B3LYP-D4 in C-PCM water, in PySCF, 4 runs (3 to 12 atoms): 7 to 235 s each on 4 vCPUs (AMD EPYC, Intel Xeon).", "search by a learned potential (OrbMol-v2) plus a model of solvation, 2 runs (3 to 6 atoms): 10 to 18 s each on 4 vCPUs (AMD EPYC)."]}